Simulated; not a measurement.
{"material": "a (110) superlattice of perovskite CaTiO₃ and CaHfO₃, with 1 and 1 planes of cations in turn, stress-free", "wanted": "its permittivity, soft modes and gap, as a capacitor's dielectric", "series": ["a (110) superlattice of perovskite CaTiO₃ and another oxide, with 1 and 1 planes of cations in turn, stress-free: that oxide changes", "a (hkl) superlattice of perovskite CaTiO₃ and CaHfO₃, with 1 and 1 planes of cations in turn, stress-free: the layers' plane changes"], "method": "Plane-wave PAW DFT in VASP 6.6.1 (a patched build, r10), at 0 K and without spin, in a neutral periodic cell, Ca₈Ti₄Hf₄O₂₄. It has a cutoff of 600 eV, mostly the GW potentials, a correction for Pulay stress, and 8 k-points, moved a quarter of a step off Γ. The learned potential PET-MAD searched for distortions from 34 shaken starts, and PBEsol relaxed its lowest 3 minima and went on from the lowest. Each functional relaxed the atoms and the lattice itself, and went on downhill wherever a vibration at Γ was unstable, alone or with a strain, whose stiffness was taken from the learned potential. So only distortions with this cell's period were tried. PBEsol then relaxed the cell again from forms in which some or all of its oppositely polarised chains of octahedra were made parallel. None ended in another form of this phase that was clearly lower. Force constants are by central differences: along all 117 directions in PBEsol, and along the soft and polar ones (15 in r²SCAN+rVV10 and 16 in the LDA) in the others, with PBEsol's between the rest. Optical permittivities and Born charges are by perturbation theory, which VASP doesn't have for meta-GGAs. So each permittivity that is labelled r²SCAN+rVV10 has that functional's structure and forces, but PBEsol's optical part and Born charges on that structure. For fields of 1 MV/cm, the atoms are relaxed at fixed strain under the field's forces on their zero-field Born charges, with the symmetry that the field leaves. Gaps are on a finer mesh through Γ. A hybrid's is for the r²SCAN+rVV10 structure, as PBEsol's gap there plus the hybrid's change from it on a coarse mesh. The dielectric-dependent hybrid is PBE0 with its share of exact exchange set to 1 over PBEsol's mean optical permittivity there.", "definitions": "Permittivities are relative and at fixed strain, for one domain with classical ions at 0 K, and have no part from moving walls, hopping defects or carriers. a, b and c are the conventional axes of the ideal perovskite structure, as this cell deforms them. Where it shears them, values along a, b and c are along the three perpendicular directions that lie nearest to them. A mean is a third of the trace. A numerical range is for every force constant being 0.1 eV/Å² stiffer or softer, and a permittivity is given as over a value where a direction that carries a dipole is too flat to resolve. The permittivity between two fields is the change in electric displacement over the change in field, each applied to the relaxed cell. An axis's soft mode is the lowest transverse vibration that gives at least a tenth of the ions' permittivity along it, or else the one that gives most. Where several give about a tenth, a slight change in the forces can change which that is. A negative frequency is an imaginary one. A polar distortion is one that allows a polarisation which the ions on their ideal sites wouldn't, and may be only a dopant's off-centring. Shifts are from the nearest ideal sites, less the anions' mean shift. Their polarisation has no part from the electrons, and includes that of the atoms that move around a dopant or vacancy, which isn't ferroelectricity. Space groups hold within 0.012 Å, and coordinations are Hoppe's effective ones. A cell's framework is the bonds of the cations on Ti's sites, up to 1.3 times each one's mean length. The cell counts as its phase while it keeps most of the ideal framework's bonds, gains few others, and keeps roughly its shape, so it may be tilted, distorted, or rebuilt around a dopant.", "known_errors": ["Against measurements, where the first method is judged by marks that were set beforehand. In these checks alone, a cell with any polar distortion counts as having a 1/ε of 0, since none of the measured crystals is ferroelectric.", "1/ε of titanates and KTaO₃ at room temperature, in r²SCAN+rVV10, PBEsol and the LDA: 5 values are off by a mean 46%, 61% and 32%, or with signs −43%, −61% and −12% (mark 20%). That misses. Scored again afterwards, with each polar cell's own permittivity: 5 values are off by a mean 36%, 42% and 32%, or with signs −33%, −41% and −12%.", "1/ε of rutile, titanates and BaZrO₃ under 50 K, in r²SCAN+rVV10, PBEsol and the LDA: 6 values are off by a mean 32%, 49% and 31%, or with signs −27%, −49% and −2.7% (mark 20%). That misses.", "1/ε between undoped oxides or their axes, in r²SCAN+rVV10, PBEsol and the LDA: 20 changes are off by 23%, 24% and 26% of their mean size (mark 50%); the sign is right in 20, 20 and 20 of 20 (mark 80%). That passes. Scored again afterwards, with each polar cell's own permittivity: 20 changes are off by 24%, 26% and 26% of their mean size; the sign is right in 20, 19 and 20 of 20.", "Whether a crystal, alloy or strained film is ferroelectric when cold, in r²SCAN+rVV10, PBEsol and the LDA: it's right in 17, 15 and 17 of 19 (mark 80%). That passes.", "SrTiO₃'s permittivity between ±1 MV/cm at room temperature, from a fit that is probably extrapolated, and which of two directions in rutile a field lowers more, in r²SCAN+rVV10, PBEsol and the LDA: 1 value is off by 39%, 54% and 17%, or with signs 39%, 54% and 17% (mark 30%); the sign is right in 1, 1 and 1 of 1 (mark 100%). That misses.", "Undoped oxides' soft modes at room temperature, in r²SCAN+rVV10, PBEsol and the LDA: 11 values are off by a mean 17%, 27% and 15%, or with signs −14%, −27% and −9% (mark 15%). That misses.", "Undoped oxides' lattice constants at room temperature, in r²SCAN+rVV10, PBEsol and the LDA: 12 values are off by a mean 0.2%, 0.3% and 1.2%, or with signs −0.2%, −0.3% and −1.2% (mark 0.5%). That passes.", "Undoped oxides' optical permittivity, which for the first method is PBEsol's on its structure, in r²SCAN+rVV10, PBEsol and the LDA: 7 values are off by a mean 15%, 16% and 15%, or with signs 15%, 16% and 15% (mark 10%). That misses.", "Undoped oxides' gaps, mostly optical ones, in HSE06, the dielectric-dependent hybrid, r²SCAN+rVV10, PBEsol and the LDA: 18 values are off by a mean 8%, 6%, 29%, 42% and 40%, or with signs −2.6%, 3.0%, −29%, −42% and −40% (mark 10%); 11 changes are off by 38%, 20%, 38%, 48% and 43% of their mean size (mark 50%); the sign is right in 10, 11, 10, 9 and 10 of 11 (mark 80%). That passes.", "No superlattice has a check against measurements.", "Undoped CaTiO₃'s permittivity in r²SCAN+rVV10 is about 290 to 590 along its axes, against a measured 170 at room temperature (quoted by Železný and others).", "A ferroelectric cell's permittivity is that of one frozen domain. So a dopant or strain that makes it more polar can lower it here, and yet raise it at room temperature, by bringing the Curie point nearer. No such permittivity has a check against measurements.", "A finer k-mesh moved a soft mode's force constant by up to 0.1 eV/Å² in rutile, anatase and SrTiO₃, which is about 3% of a permittivity of 100, and 30% of one of 1,000. Equivalent axes can differ by as much. Four cases were repeated whole on finer meshes, which moved their gaps by under 1%.", "In the first 63 repeats in Quantum ESPRESSO, with other potentials, PBEsol's 1/ε differed by a median 3%. Soft crystals differed more: KTaO₃'s permittivity was about 330 here and 2,500 there, and BaO's 109 and 75.", "The learned potential slightly favours polar forms. Of the first 135 cells that were searched again from another seed, two ended lower, by 1 and 4 meV per formula unit. "], "static_permittivity_normal_to_the_layers": {"r²SCAN+rVV10": 33.3, "PBEsol": 35.1, "LDA": 32.7}, "static_permittivity_along_a_b_c": {"r²SCAN+rVV10": [34.9, 33.6, 25.7], "PBEsol": [36.5, 35.5, 26.5], "LDA": [34.2, 32.7, 26.5]}, "mean_static_permittivity": {"r²SCAN+rVV10": 31.4, "PBEsol": 32.8, "LDA": 31.1}, "optical_permittivity_along_a_b_c": {"PBEsol on the r²SCAN+rVV10 structure": [5.05, 5.11, 4.8], "PBEsol": [5.03, 5.09, 4.76], "LDA": [5.09, 5.16, 4.86]}, "normal to the layers": {"static_permittivity's_numerical_range": {"r²SCAN+rVV10": [32.8, 33.8], "PBEsol": [34.5, 35.7], "LDA": [32.3, 33.3]}, "permittivity_between_fields_of_±1_MV_per_cm": {"r²SCAN+rVV10": 33.2, "PBEsol": 35.1, "LDA": 32.7}, "polarisation_gained_in_each_field_uC_per_cm2": {"r²SCAN+rVV10": [2.85, 2.85], "PBEsol": [3.02, 3.02], "LDA": [2.81, 2.81]}, "energy_stored_in_each_field_J_per_cm3": {"r²SCAN+rVV10": [1.42, 1.42], "PBEsol": [1.51, 1.51], "LDA": [1.4, 1.4]}}, "soft_mode_along_a_b_c_per_cm": {"r²SCAN+rVV10": [140, 207, 168], "PBEsol": [136, 195, 160], "LDA": [139, 207, 168]}, "its_share_of_the_ions'_permittivity": {"r²SCAN+rVV10": [0.11, 0.34, 0.35], "PBEsol": [0.13, 0.25, 0.19], "LDA": [0.11, 0.33, 0.2]}, "the_cell's_lowest_and_highest_optical_vibration_per_cm": {"PBEsol": [81, 800]}, "gap_eV": {"r²SCAN+rVV10": 3.8, "PBEsol": 3.36, "LDA": 3.33, "HSE06": 5.05, "dielectric-dependent hybrid": 5.32}, "dielectric-dependent_hybrid's_share_of_exact_exchange": 0.201, "space_group": {"r²SCAN+rVV10": "P2_1/c", "PBEsol": "P2_1/c", "LDA": "P2_1/c"}, "a_b_c_A": {"r²SCAN+rVV10": [3.887, 3.885, 3.949], "PBEsol": [3.882, 3.879, 3.954], "LDA": [3.848, 3.846, 3.903]}, "angles_deg": {"r²SCAN+rVV10": [90.0, 90.0, 91.5], "PBEsol": [90.0, 90.0, 91.6], "LDA": [90.0, 90.0, 91.7]}, "volume_per_formula_unit_A3": {"r²SCAN+rVV10": 59.62, "PBEsol": 59.53, "LDA": 57.74}, "mean_polar_shift_of_Ti_along_a_b_c_A": {"r²SCAN+rVV10": [0.0, 0.0, 0.0], "PBEsol": [0.0, 0.0, 0.0], "LDA": [0.0, 0.0, 0.0]}, "mean_angle_at_the_anions_that_join_octahedra_deg": {"r²SCAN+rVV10": 149.0, "PBEsol": 148.5, "LDA": 147.8}, "what_explains_them_in_r²SCAN+rVV10": {"by_element": {"Ca": {"mean_bond_A": 2.439, "shortest_bond_A": 2.3, "coordination": 6.7, "largest_shift_A": 0.31, "mean_PBEsol_born_charge_along_a_b_c_e": [2.41, 2.48, 2.43]}, "Hf": {"mean_bond_A": 2.066, "shortest_bond_A": 2.051, "coordination": 6.0, "largest_shift_A": 0.03, "mean_PBEsol_born_charge_along_a_b_c_e": [6.2, 6.09, 5.57]}, "Ti": {"mean_bond_A": 1.938, "shortest_bond_A": 1.822, "coordination": 5.2, "largest_shift_A": 0.13, "mean_PBEsol_born_charge_along_a_b_c_e": [5.75, 5.92, 5.26]}, "O": {"largest_shift_A": 0.59, "mean_PBEsol_born_charge_along_a_b_c_e": [-2.8, -2.83, -2.61]}}, "framework's_bonds": {"ideal": 48, "lost": 0, "new": 0}, "valence_edge": {"over_the_mean_potential_at_the_oxygen_cores_eV": 121.59, "elements'_shares": {"O": 0.94}}, "conduction_edge": {"over_the_mean_potential_at_the_oxygen_cores_eV": 125.38, "elements'_shares": {"Ti": 0.8, "Hf": 0.13, "O": 0.05}}}, "changes": {"from": "perovskite CaTiO₃, stress-free", "1000 over the mean static permittivity": {"r²SCAN+rVV10": 29.9, "PBEsol": 30.3, "LDA": 26.9, "methods_agree_on_the_sign": "yes", "note": "In PBEsol this change is only an estimate, since a direction in the cell that it's compared with is too flat to resolve. With a force constant of 0.02 eV/Å² there, 1000 over that cell's permittivity is 0.2, but it could be from 0 to 0.9."}, "the gap, in eV": {"r²SCAN+rVV10": 0.96, "PBEsol": 0.93, "LDA": 0.91, "HSE06": 1.08, "dielectric-dependent hybrid": 1.46, "methods_agree_on_the_sign": "yes"}}, "r²SCAN+rVV10_structure": {"cell_A": [[7.773, -0.102, 0.0], [-0.102, 7.77, 0.0], [0.0, 0.0, 7.899]], "fractional_positions": {"Ca": "0.0198 0.9674 0.0077; 0.9802 0.0326 0.4923; 0.0321 0.4876 0.9934; 0.9679 0.5124 0.5066; 0.5321 0.9876 0.0066; 0.4679 0.0124 0.4934; 0.5198 0.4674 0.9923; 0.4802 0.5326 0.5077", "Hf": "0.2511 0.2527 0.2482; 0.2489 0.2473 0.7482; 0.7489 0.7473 0.2518; 0.7511 0.7527 0.7518", "Ti": "0.2448 0.7433 0.2639; 0.2552 0.7567 0.7639; 0.7552 0.2567 0.2361; 0.7448 0.2433 0.7361", "O": "0.1850 0.2171 0.9986; 0.9945 0.2929 0.3071; 0.2044 0.9912 0.2904; 0.3150 0.2829 0.4986; 0.9921 0.2933 0.7041; 0.2065 0.9910 0.6896; 0.2844 0.8130 0.9861; 0.0055 0.7071 0.1929; 0.2935 0.5090 0.1896; 0.2156 0.6870 0.4861; 0.0079 0.7067 0.7959; 0.2956 0.5088 0.7904; 0.7844 0.3130 0.0139; 0.5079 0.2067 0.2041; 0.7956 0.0088 0.2096; 0.7156 0.1870 0.5139; 0.5055 0.2071 0.8071; 0.7935 0.0090 0.8104; 0.6850 0.7171 0.0014; 0.4921 0.7933 0.2959; 0.7065 0.4910 0.3104; 0.8150 0.7829 0.5014; 0.4945 0.7929 0.6929; 0.7044 0.4912 0.7096"}}, "run_times": ["a search with the learned potential PET-MAD, 3 runs (20 to 40 atoms): 56 to 160 s each on 16 vCPUs (AMD EPYC, Intel Xeon).", "PBEsol relaxation in VASP, 6 runs (40 atoms): 253 to 1,425 s each on 32 vCPUs (AMD EPYC, Intel Xeon).", "PBEsol forces on displaced atoms in VASP, 4 runs (40 atoms): 1,613 to 1,856 s each on 32 vCPUs (AMD EPYC).", "r²SCAN+rVV10 relaxation in VASP (40 atoms): 879 s on 32 vCPUs (AMD EPYC).", "PBEsol permittivity and Born charges by perturbation theory in VASP, 2 runs (40 atoms): 1,432 to 1,612 s each on 32 vCPUs (AMD EPYC, Intel Xeon).", "r²SCAN+rVV10 forces on displaced atoms in VASP, 4 runs (40 atoms): 601 to 1,212 s each on 32 vCPUs (AMD EPYC, Intel Xeon).", "r²SCAN+rVV10 relaxation under constant forces in VASP (40 atoms): 1,619 s on 32 vCPUs (AMD EPYC).", "PBEsol relaxation under constant forces in VASP (40 atoms): 348 s on 32 vCPUs (AMD EPYC).", "LDA relaxation in VASP (40 atoms): 391 s on 32 vCPUs (Intel Xeon).", "LDA forces on displaced atoms in VASP, 3 runs (40 atoms): 255 to 1,257 s each on 32 vCPUs (AMD EPYC).", "LDA permittivity and Born charges by perturbation theory in VASP (40 atoms): 1,420 s on 32 vCPUs (AMD EPYC).", "LDA relaxation under constant forces in VASP (40 atoms): 227 s on 32 vCPUs (Intel Xeon).", "r²SCAN+rVV10 levels on a fine mesh in VASP (40 atoms): 922 s on 32 vCPUs (AMD EPYC).", "PBEsol levels on a fine mesh in VASP, 2 runs (40 atoms): 562 to 1,049 s each on 32 vCPUs (AMD EPYC, Intel Xeon).", "LDA levels on a fine mesh in VASP (40 atoms): 324 s on 32 vCPUs (AMD EPYC).", "HSE06 single point in VASP, 3 runs (20 to 40 atoms): 391 to 1,218 s each on 32 vCPUs (AMD EPYC).", "dielectric-dependent hybrid single point in VASP (40 atoms): 1,239 s on 32 vCPUs (AMD EPYC).", "PBEsol relaxation in VASP, 4 runs (20 atoms): 103 to 194 s each on 16 vCPUs (AMD EPYC, Intel Xeon).", "PBEsol forces on displaced atoms in VASP, 4 runs (20 atoms): 459 to 638 s each on 16 vCPUs (AMD EPYC, Intel Xeon).", "r²SCAN+rVV10 relaxation in VASP, 2 runs (20 atoms): 630 to 703 s each on 16 vCPUs (AMD EPYC).", "PBEsol permittivity and Born charges by perturbation theory in VASP, 2 runs (20 atoms): 519 to 872 s each on 16 vCPUs (AMD EPYC).", "r²SCAN+rVV10 forces on displaced atoms in VASP, 5 runs (20 atoms): 498 to 1,066 s each on 16 vCPUs (AMD EPYC, Intel Xeon).", "LDA relaxation in VASP, 2 runs (20 atoms): 141 to 231 s each on 16 vCPUs (AMD EPYC).", "LDA forces on displaced atoms in VASP, 4 runs (20 atoms): 151 to 623 s each on 16 vCPUs (AMD EPYC).", "PBEsol levels on a fine mesh in VASP, 2 runs (20 atoms): 107 to 204 s each on 16 vCPUs (AMD EPYC, Intel Xeon)."]}